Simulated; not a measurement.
{"what": "The passage of one Pt atom through monolayer 1H-MoS₂ with no defect, at 2% biaxial tension.", "series": ["Metals through monolayer 1H-MoS₂ with no defect, at 2% biaxial tension (the metal changes)", "Pt through monolayer 1H-MoS₂ with no defect, under biaxial tension (the strain changes)"], "method": "Plane-wave PAW DFT in our DFT code, with a smooth cutoff about 570 eV, Gaussian smearing of 0.01 eV, a dipole correction and a search for lower electronic states at each minimum and top. Structures, and every value that names no other method, are from r²SCAN+rVV10 on Γ alone, at its own lattice constant. The values of HSE06+rVV10, rev-vdW-DF2, RPBE are single points at those structures, and not their own minima or saddles. HSE06's rVV10 has our DFT code's own fitted damping. RPBE has no dispersion. Each value under energies includes the change that r²SCAN+rVV10 gave on a Γ-centred 3×3 k-mesh. The periodic cell is neutral, with one guest, and the sheet free-standing, with no substrate, metal film or field. Energies are static, with no zero-point or thermal terms, and with collinear spin and no spin–orbit coupling.", "search": "The learned potential PET-MAD-S 1.6 proposed the structures: it dropped the atom on up to ten spots of each face (or of one, where they're alike) and put it at 16 random places in the sheet, all within 2.5 Å of the cell's middle, and relaxed 11 ways through, of which 1 had its minima relaxed in DFT. The minima and tops given here were then relaxed in r²SCAN+rVV10, with every atom free and the cell fixed, the tops by a climbing elastic band. The atom was also dropped on any of the usual sites that those lacked in r²SCAN+rVV10 itself. The path is the lowest over all those hops, which may be joined through copies by symmetry. Hops that looked far lower than the highest weren't climbed. No path was tried on which the atom stays behind in place of one of the sheet's, so a lower route may exist.", "lab_check": "The barriers are unchecked, as we found no measured one for a metal's passage through a known opening. Against related measurements, mostly on supported sheets or bulk crystals, r²SCAN+rVV10 missed two of our marks. Taking a top under the free atom's energy plus 0.3 eV as passable, it gave 4 of 5 reported outcomes (3 of them inferred with DFT's help), but not the only one that was blocked, Au at bilayer silica. For K on graphene it gave a binding 46% (0.46 eV) stronger, and a height just over 7% lower, than those on graphite, against marks of 25% and 7%. It met our marks on 6 bond lengths in graphene's holes (1.2% off on average; 4 are EXAFS fits of N-doped carbon powders) and on adatoms' sites and magnetism (5 of 6 right, but not Co's site).", "known_errors": "The search can miss a lower path or minimum. A second one, with other random starts and twice the effort, moved 5 of 58 random cases' barriers by over 0.1 eV: one down by 0.4 eV (53%), and four up by 8 to 14%. Another learned potential led DFT to a barrier over 0.1 eV lower in 2 of 27 (by 4 to 5%), and to such a deeper minimum in 1 of 28 (by 7% of its binding). Cells about twice as large moved 10 barriers by 0.05 eV on average (1.5% of their mean, but 45% of the smallest), and their binding energies by up to 7%, though the cases that depend most on the k-mesh weren't among them. In 4 cases VASP, on the same structures, differed by up to 0.02 eV in the barrier (at most 8%) and up to 0.13 eV in the binding energy (29% of that one).", "definitions": "A minimum counts if the guest has pulled none of the sheet's atoms from its place, or else only where no other was found. A landing is the lowest such one that an atom dropped from that side relaxed into, which can lie within the sheet, or at which the proposed paths stopped at over 2.1 Å from the middle on that side, if the way from there has the same top. A barrier is the path's top over that landing, so it leaves out the energy to get away again afterwards. The binding energy is the free atom's and the empty sheet's, less that of the deepest minimum that counts, which needn't lie on the path. A height is over the sheet's middle plane, as that lies about the atom. The solid metal is fcc Pt.", "empty_sheet": {"cell": "Mo27S54", "unstrained_lattice_constant_A": 3.172, "faces_are_alike": true, "widest_straight_channel_radius_to_the_nuclei_A": 1.87, "cell_moment_muB": {"r²SCAN+rVV10": 0.0, "HSE06+rVV10": 0.0, "rev-vdW-DF2": 0.0, "RPBE": 0.0}, "highest_filled_and_lowest_empty_level_from_the_upper_vacuum_eV": {"r²SCAN+rVV10": [-6.02, -4.72], "HSE06+rVV10": [-6.33, -4.63]}}, "free_atom_moment_muB": {"r²SCAN+rVV10": 2.0, "HSE06+rVV10": 2.0, "rev-vdW-DF2": 2.0, "RPBE": 2.0}, "energies": {"barrier_from_above_eV": {"r²SCAN+rVV10": 3.15, "HSE06+rVV10": 2.65, "rev-vdW-DF2": 3.25, "RPBE": 3.65}, "binding_energy_eV": {"r²SCAN+rVV10": 3.26, "HSE06+rVV10": 3.02, "rev-vdW-DF2": 3.23, "RPBE": 2.29}, "top_over_the_free_atom_eV": {"r²SCAN+rVV10": -0.11, "HSE06+rVV10": -0.37, "rev-vdW-DF2": 0.02, "RPBE": 1.36}, "deepest_minimum_over_the_solid_metal_eV": {"r²SCAN+rVV10": 2.85}, "top_over_the_solid_metal_eV": {"r²SCAN+rVV10": 6.0}}, "agreement": {"barrier_from_above": "The 4 functionals span 1.00 eV (32% of r²SCAN+rVV10's value), and agree on the sign.", "binding_energy": "The 4 functionals span 0.97 eV (30% of r²SCAN+rVV10's value), and agree on the sign.", "top_over_the_free_atom": "The 4 functionals span 1.73 eV (1573% of r²SCAN+rVV10's value), and differ in sign."}, "rates": {"about": "log₁₀ of the passages a second of an atom at the upper landing, by Arrhenius's law with an assumed, and not calculated, attempt frequency of 10¹³ per second. It leaves out getting away on the far side, and the atom's leaving by easier ways.", "at_100_C": {"r²SCAN+rVV10": -29.5, "HSE06+rVV10": -22.8, "rev-vdW-DF2": -30.9, "RPBE": -36.3, "spread_in_decades": 13.5}, "at_400_C": {"r²SCAN+rVV10": -10.6, "HSE06+rVV10": -6.8, "rev-vdW-DF2": -11.3, "RPBE": -14.3, "spread_in_decades": 7.5}}, "landing_from_above": {"height_A": 2.67, "nearest_neighbours_A": {"S": [2.29, 2.29, 2.3], "Mo": [2.68]}, "guest_hirshfeld_moment_muB": 0.0, "guest_bader_charge_e": 0.09, "largest_move_of_a_sheet_atom_A": 0.17, "cell_moment_muB": {"r²SCAN+rVV10": 0.0, "HSE06+rVV10": 0.0, "rev-vdW-DF2": 0.0, "RPBE": 0.0}, "highest_filled_and_lowest_empty_level_from_the_upper_vacuum_eV": {"r²SCAN+rVV10": [-5.76, -4.57], "HSE06+rVV10": [-6.07, -4.48]}}, "top_of_the_path": {"height_A": 0.27, "nearest_neighbours_A": {"S": [2.27, 2.32, 2.38], "Mo": [2.47, 2.65, 2.77]}, "guest_hirshfeld_moment_muB": 0.15, "guest_bader_charge_e": -0.07, "sheet_bonds_opened": ["Mo–S from 2.42 to 4.38 Å", "Mo–S from 2.42 to 3.92 Å"], "sheet_bonds_made": ["Mo–S from 4.04 to 2.51 Å", "Mo–S from 4.04 to 2.54 Å"], "largest_move_of_a_sheet_atom_A": 1.56, "cell_moment_muB": {"r²SCAN+rVV10": 0.0, "HSE06+rVV10": 0.0, "rev-vdW-DF2": 0.0, "RPBE": 0.0}, "highest_filled_and_lowest_empty_level_from_the_upper_vacuum_eV": {"r²SCAN+rVV10": [-5.41, -5.11], "HSE06+rVV10": [-5.7, -4.98]}, "energy_of_bending_the_sheet_alone_eV": 6.26}, "path": {"about": "From above to below, in r²SCAN+rVV10, without the finer mesh. Energies count from the landing from above, and the images' include the smearing's entropy.", "steps": [{"minimum_eV": 0.0, "height_A": 2.67, "nearest_neighbours_A": {"S": [2.29, 2.29, 2.3], "Mo": [2.68]}}, {"hop": "climbed", "top_eV": 3.11, "images_height_A": [2.67, 2.79, 2.27, 1.88, 1.48, 1.26, 0.66, 0.27, 0.0], "images_eV": [0.0, 0.61, 0.59, 0.95, 2.05, 2.96, 3.03, 3.14, 2.76], "images_cell_moment_muB": [0, 0, 0, 0, 0, 0, 0, 0, 0]}, {"minimum_eV": 2.76, "height_A": 0.0, "nearest_neighbours_A": {"S": [2.28, 2.28, 2.41, 2.41], "Mo": [2.43, 2.63, 2.68]}}, {"hop": "a copy of another by symmetry", "top_eV": 3.11, "images_height_A": [-0.0, -0.27, -0.66, -1.26, -1.48, -1.88, -2.27, -2.79, -2.67], "images_eV": [2.76, 3.14, 3.03, 2.96, 2.05, 0.95, 0.59, 0.61, 0.0], "images_cell_moment_muB": [0, 0, 0, 0, 0, 0, 0, 0, 0]}, {"minimum_eV": 0.0, "height_A": -2.67, "nearest_neighbours_A": {"S": [2.29, 2.29, 2.3], "Mo": [2.68]}}], "higher_paths_tops_eV": [3.15]}, "structures": {"about": "Cartesian positions in Å, from r²SCAN+rVV10, of the guest and of 24 of the sheet's atoms about its way.", "cell": [[14.561, 8.407, 0.0], [-14.561, 8.407, 0.0], [0.0, 0.0, 17.0]], "empty": ["Mo 4.85 -0.93 0.00", "Mo 3.24 1.87 0.00", "S 4.85 0.93 1.54", "S 4.85 0.93 -1.54", "Mo 0.00 1.87 0.00", "S 1.62 0.93 1.54", "S 1.62 0.93 -1.54", "S 0.00 3.74 1.54", "S 0.00 3.74 -1.54", "Mo 0.00 -3.74 0.00", "S 1.62 -4.67 1.54", "S 1.62 -4.67 -1.54", "Mo -1.62 -0.93 0.00", "S 0.00 -1.87 1.54", "S 0.00 -1.87 -1.54", "Mo 3.24 -3.74 0.00", "Mo 1.62 -0.93 0.00", "S 3.24 -1.87 1.54", "S 3.24 -1.87 -1.54", "S -3.24 -1.87 1.54", "S -3.24 -1.87 -1.54", "Mo -3.24 1.87 0.00", "S -1.62 0.93 1.54", "S -1.62 0.93 -1.54"], "landing_from_above": ["Pt 1.62 -0.94 2.73", "Mo 4.88 -0.93 0.02", "Mo 3.25 1.89 0.02", "S 4.87 0.94 1.55", "S 4.85 0.93 -1.53", "Mo -0.02 1.89 0.02", "S 1.62 1.07 1.63", "S 1.62 0.91 -1.48", "S -0.01 3.76 1.54", "S 0.00 3.73 -1.54", "Mo -0.01 -3.76 0.02", "S 1.62 -4.69 1.55", "S 1.62 -4.67 -1.53", "Mo -1.64 -0.93 0.02", "S -0.12 -1.94 1.63", "S 0.02 -1.86 -1.48", "Mo 3.24 -3.76 0.02", "Mo 1.62 -0.93 0.06", "S 3.36 -1.94 1.63", "S 3.22 -1.86 -1.48", "S -3.27 -1.87 1.54", "S -3.23 -1.87 -1.54", "Mo -3.24 1.87 0.00", "S -1.63 0.94 1.55", "S -1.62 0.93 -1.53"], "top_of_the_path": ["Pt 0.62 -0.68 0.35", "Mo 5.32 -1.21 -0.05", "Mo 3.19 2.23 -0.04", "S 4.77 0.82 1.43", "S 4.74 0.85 -1.53", "Mo -0.04 1.99 0.03", "S 1.61 1.08 1.62", "S 1.66 1.12 -1.53", "S -0.02 3.83 1.55", "S -0.02 3.78 -1.56", "Mo -0.17 -3.76 0.12", "S 1.64 -4.57 1.55", "S 1.58 -4.53 -1.45", "Mo -1.99 -1.05 0.10", "S -0.52 -2.07 1.80", "S -0.28 -1.90 -1.34", "Mo 3.38 -3.76 0.00", "Mo 3.03 -0.27 -0.02", "S 3.64 -1.98 1.55", "S 3.57 -1.98 -1.59", "S -3.54 -1.98 1.62", "S -3.45 -1.95 -1.54", "Mo -3.28 1.85 0.01", "S -1.72 0.94 1.56", "S -1.68 0.88 -1.46"]}, "run_times": ["relaxation with r²SCAN+rVV10 in our DFT code (3 atoms): 6 s on 8 vCPUs (AMD EPYC).", "starting structures, relaxed by the learned potential PET-MAD-S 1.6 (81 atoms): 57 s on 4 vCPUs (AMD EPYC).", "r²SCAN+rVV10 relaxations in our DFT code, with searches for lower electronic states, 8 runs (81 to 82 atoms): 134 to 466 s each on 16 vCPUs (AMD EPYC, Intel Xeon).", "a search for resting places and paths, by the learned potential PET-MAD-S 1.6 (82 atoms): 1,583 s on 8 vCPUs (AMD EPYC).", "r²SCAN+rVV10 climbing elastic band in our DFT code, with a search for lower electronic states at its top, 2 runs (82 atoms): 2,861 to 3,395 s each on 16 vCPUs (Intel Xeon).", "single points in our DFT code, with searches for lower electronic states, by r²SCAN+rVV10, rev-vdW-DF2, RPBE, 4 runs (1 to 82 atoms): 229 to 1,323 s each on 16 vCPUs (AMD EPYC, Intel Xeon).", "HSE06+rVV10 single point in our DFT code, started from r²SCAN+rVV10's, with searches for lower electronic states, 2 runs (82 atoms): 50 to 51 s each on one H100.", "single points in our DFT code, with searches for lower electronic states, by r²SCAN+rVV10 (81 atoms): 624 s on 16 vCPUs (Intel Xeon).", "HSE06+rVV10 single point in our DFT code, started from r²SCAN+rVV10's, with searches for lower electronic states, 2 runs (1 to 81 atoms): 36 to 45 s each on one H200.", "r²SCAN+rVV10 relaxation of the solid metal in our DFT code (1 atoms): 10 s on 8 vCPUs (AMD EPYC)."]}